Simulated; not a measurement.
{"formula": "Ba2TbNbO6", "space_group": "I4/m", "property": "relaxed structure and ground state", "method": {"name": "r²SCAN0", "program": "our DFT code", "in_general": "The crystal is relaxed with density functional theory in our DFT code, a plane-wave PAW code, using r²SCAN0, a hybrid of r²SCAN with a quarter of exact exchange, with spin. DFT starts from a learned potential's guess (PET-MAD or PET-OMat) where that lies near the starting structure, and from the starting structure too where the guess goes far. A few collinear magnetic orders are tried wherever a moment survives, and the relaxation keeps the starting symmetry unless such an order lowers it. All this is at 0 K, for perfectly ordered crystals, without zero-point energy, spin–orbit coupling, a Hubbard U or long-range dispersion forces. Here r²SCAN relaxes each crystal first and searches its magnetic orders. r²SCAN0 then relaxes it again on a coarser k-mesh, and its energy is corrected to the usual mesh by the change that r²SCAN shows between the two. In HSE06, where we tested it, that leaves an error of about 2 meV per atom in an insulator, and up to 20 in a metal. Where both functionals give a crystal no moments and a gap of over 0.15 eV, and r²SCAN shows that the coarser mesh displaces its structure, that is corrected in the same way.", "caveats": ["Holding 4f in the core can leave false steps in formation energy against La and Lu, which keep it in the valence. We haven't measured them in r²SCAN0. A frozen 4f shell overstates the lanthanides' contraction. In our r²SCAN tests against measured cells, insulators' volumes were typically 2% too large with Pr or Nd and 1 to 2% too small with Dy to Tm, against 0.5% too large with Y, La or Lu.", "Tb's filled 4f level can really lie above the anions' bands, and narrow the gap greatly. Tb₂O₃'s measured optical gap is 3.8 eV (quoted by Gillen et al., arXiv:1208.0503), while in our test HSE06 gave 5.1 with that shell frozen.", "Our PAW files hold the 4f electrons of Tb in the core, as those of a trivalent ion, so its 4f moments and levels are left out unless a method treats that shell by name."]}, "notes": ["Tb is calculated as trivalent, with its 4f electrons held in the core, so their moment and levels are left out. Its PAW file is pslibrary's, regenerated by Quantum ESPRESSO 7.5's atomic code with an added f projector that was set by agreement with VASP."], "values": {"volume_Å3_per_atom": 14.98, "density_g_per_cm3": 6.9, "formation_energy_eV_per_atom": -3.424, "band_gap_eV": 5.77, "least_direct_gap_eV": 5.77, "magnetic_order_without_4f_moments": "none"}, "structure": {"cell": {"a": 5.946, "c": 8.472}, "sites": [["Ba", "4d", 0, 0.5, 0.25], ["Tb", "2a", 0, 0, 0], ["Nb", "2b", 0, 0, 0.5], ["O", "4e", 0, 0, 0.2656], ["O", "8h", 0.2363, 0.2957, 0]], "relaxed_in": "r²SCAN0", "starting_structure": "a measured one from the Crystallography Open Database", "before_relaxation": {"space_group": "I4/m", "cell": {"a": 5.984, "c": 8.482}, "sites": [["Ba", "4d", 0, 0.5, 0.25], ["Tb", "2a", 0, 0, 0], ["Nb", "2b", 0, 0, 0.5], ["O", "4e", 0, 0, 0.271], ["O", "8h", 0.242, 0.292, 0]]}}, "measured": ["Measured at an unlisted temperature: a = 5.984 Å and c = 8.482 Å (Fu and IJdo, Journal of Solid State Chemistry 179, 1022, 2006; COD 1528501). The relaxed volume is 1.4% smaller. In the measured cell, the relaxed fractional coordinates put every atom within 0.05 Å of its measured place."], "notes_on_the_results": {"notes": ["Relaxed Ba₂TbNbO₆: space group I4/m, 10 atoms in the primitive cell, 14.98 Å³ per atom, 6.90 g/cm³", "Neighbours: Ba has 12 O (4 at 2.82, 4 at 2.98 and 4 at 3.17 Å) [BaO₁₂ cuboctahedron]. Tb has 6 O at 2.25 Å [TbO₆ octahedron]. Nb has 6 O (4 at 1.98 and 2 at 1.99 Å) [NbO₆ octahedron]. O1 has 1 Nb at 1.99 Å, 1 Tb at 2.25 Å and 4 Ba at 2.98 Å. O2 has 1 Nb at 1.98 Å, 1 Tb at 2.25 Å and 4 Ba (2 at 2.82 and 2 at 3.17 Å). The shortest Ba–Tb distance is 3.65 Å and Ba–Nb 3.65 Å.", "Formation energy: −3.424 eV per atom, from bcc Ba (space group Im-3m), hcp Tb (space group P6_3/mmc, with weak ferromagnetic 5d moments in r²SCAN0), bcc Nb (space group Im-3m) and O₂ molecules.", "Holding 4f in the core can leave false steps in formation energy against La and Lu, which keep it in the valence. We haven't measured them in r²SCAN0. A frozen 4f shell overstates the lanthanides' contraction. In our r²SCAN tests against measured cells, insulators' volumes were typically 2% too large with Pr or Nd and 1 to 2% too small with Dy to Tm, against 0.5% too large with Y, La or Lu. Tb's filled 4f level can really lie above the anions' bands, and narrow the gap greatly. Tb₂O₃'s measured optical gap is 3.8 eV (quoted by Gillen et al., arXiv:1208.0503), while in our test HSE06 gave 5.1 with that shell frozen.", "Magnetism: no moments. Tb's 4f moment is left out, since its 4f electrons are held in the core.", "r²SCAN had relaxed the crystal to 15.20 Å³ per atom.", "Band gap (r²SCAN0): 5.77 eV, direct, at a point near k = (0.25, 0.25, 0). The valence bands are as high at the zone-boundary point k = (0, 0, 1), to within 0.01 eV. The conduction bands are as low at the zone-boundary point k = (0.5, 0.5, 0), to within 0.01 eV. On this structure r²SCAN's gap is 3.67 eV, and its least direct gap is 3.69 eV. Here k is in the reciprocal axes of the conventional cell."]}, "run_times": {"this_calculation": ["Our DFT code, r²SCAN single point, 4 runs (10 atoms): from 3 s (3×3×3 k-mesh) to 12 s (4×4×4 k-mesh, spin-polarised) on 4 vCPUs (AMD EPYC), summing to 32 s.", "Our DFT code, r²SCAN relaxation (10 atoms, 4×4×4 k-mesh, 6 steps): 19 s on 4 vCPUs (AMD EPYC).", "Our DFT code, r²SCAN0 relaxation (10 atoms, 3×3×3 k-mesh, 5 steps): 57 s on 16 vCPUs (Intel Xeon).", "Our DFT code, r²SCAN single point with band energies, 2 runs (10 atoms, 4×4×4 k-mesh): 6 s (bands at 35 k-points) and 10 s (bands at 77 k-points) on 4 vCPUs (AMD EPYC).", "Our DFT code, r²SCAN0 single point with band energies (10 atoms, 4×4×4 k-mesh, bands at 2 k-points): 25 s on 16 vCPUs (Intel Xeon).", "Together these used 26 vCPU-minutes."]}}